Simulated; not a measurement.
{"title": "The residual resistivity of Al3Sc (L12) with Al on sites of Sc, 5.8 for each 100 of all its sites, which is 23% of its Sc sites", "composition, at.%": {"Sc": 19.2, "Al": 80.8}, "the perfect crystal": "Al3Sc (L12), Pm-3m (221)", "series": ["The residual resistivity of Al3Sc (L12) with Al on sites of Sc", "The residual resistivity of Al3Sc (L12) with defects, about 6 for each 100 of all the crystal's sites", "The residual resistivity of aluminides with Al on sites of the other element, about 6 for each 100 of all the crystal's sites"], "method": "The Kubo–Greenwood formula, summed by our own script on the levels and velocities of plane-wave PAW DFT in VASP 6.6.1, in r²SCAN, PBEsol and LDA, all on structures that PBEsol relaxed at 400 eV on 2×2×2 k-points. Each method has one self-consistent run on each cell, on 8 other inequivalent k-points, at 400 eV, with a Gaussian smearing of 0.1 eV and the PBE PAW datasets Al and Sc_sv. The runs have no spin, and no moments were tried. A periodic cell conducts perfectly by itself, so each one's conductivity, as a mean over directions, was summed with an added scattering rate η of 0.1 to 0.5 eV (a Lorentzian's half width), and fitted to 1/(ρ + aη) + cη. The result is the cells' mean ρ, and the extrapolation is our own. The atoms are at rest, so it leaves out phonons, as well as grain boundaries, surfaces, spin–orbit coupling and localisation beyond the cell.", "structures found by": "Three supercells of different shapes each had 52 Sc and 156 Al sites. In each, 12 random Sc atoms were replaced by Al. Each cell was shaken and relaxed on the learned potential PET-MAD, and PBEsol then relaxed its atoms and its cell. The disorder is frozen in, and wasn't annealed. We didn't calculate whether the crystal would hold so much, or would hold it in this form, so a real film may instead have other defects, clusters or a second phase.", "our tests": "We compared about 680 of our results with about 3 defects for each 100 sites, in PBEsol, with the dilute limit by another method and program, which they needn't match exactly. In hosts with ample carriers, about 530 defects with no spin gave a median of 0.99 times that limit, with four fifths between 0.78 and 1.22 times, and all between 0.3 and 2.5. Another 70 weak scatterers, whose limit is under 5 µΩ·cm, gave 0.8 to 2.3 times, and 34 that were run with spin 0.2 to 1.9. In semimetals and other hosts with few carriers, 46 gave 0.1 to 3.3 times. That leaves out the cases that we call unresolved and ten whose guests lay in another place, and no larger amount was compared. The functionals share these errors, so their spread is no bound on them.", "lab check": "This method narrowly passed its lab check on crystals. r²SCAN (or PBEsol, for three with moments) was off by a factor of 1.32 on average, where our limit for passing is 1.35, against the measured residual resistivities of 21 crystals with 2 to 26% of vacancies or solutes. It gave 0.6 to 1.3 times the measured value, but 3.5 times for one nitride whose perfect crystal is unstable. It put in the right order all ten pairs that differ only in amount, and whose measured values differ by over 20%. None had interstitials or exchanged atoms, and none was of NiAl, TiN, Ru, Mo, Rh or Ir.", "results": {"r²SCAN": {"the residual resistivity, in µΩ·cm": 41.3, "the same from each cell alone, µΩ·cm": [41.5, 38.5, 44.0], "the same from η of 0.2 to 0.6 eV, µΩ·cm": 44.2, "the same for the perfect crystal, which should give zero, µΩ·cm": 0.2, "states at the Fermi level, per eV and atom": 0.38, "the perfect crystal's states there": 0.29}, "PBEsol": {"the residual resistivity, in µΩ·cm": 44.2, "the same from each cell alone, µΩ·cm": [44.8, 40.9, 46.8], "the same from η of 0.2 to 0.6 eV, µΩ·cm": 47.3, "the same for the perfect crystal, which should give zero, µΩ·cm": 0.3, "states at the Fermi level, per eV and atom": 0.4, "the perfect crystal's states there": 0.31}, "LDA": {"the residual resistivity, in µΩ·cm": 45.6, "the same from each cell alone, µΩ·cm": [46.4, 42.0, 48.4], "the same from η of 0.2 to 0.6 eV, µΩ·cm": 48.8, "the same for the perfect crystal, which should give zero, µΩ·cm": 0.3, "states at the Fermi level, per eV and atom": 0.4, "the perfect crystal's states there": 0.31}}, "the methods' range, as % of their mean": 10, "the resistivity over the number of defects for each 100 of all the sites, µΩ·cm": {"r²SCAN": 7.2, "PBEsol": 7.7, "LDA": 7.9}, "each element's rough share of the states at the Fermi level within the atoms' spheres, in r²SCAN, %": {"Sc": 61, "Al": 39}, "the relaxed cells, in PBEsol": {"density, g/cm³": 2.99, "the perfect crystal's density, g/cm³": 3.09, "swelling over the perfect crystal with as many sites, % by volume (unsure by 0.5 points or more)": -0.3, "the largest principal strain of any cell against the perfect crystal, at equal volumes, % (unsure by up to 2 points)": 0.1, "rms move of the atoms from their sites, Å": 0.04, "shortest and typical distance from an atom of the first element to the nearest of the second, Å": {"Sc–Sc": [3.98, 4.03], "Sc–Al": [2.83, 2.86], "Al–Al": [2.8, 2.84]}}, "the first cell": {"vectors, Å": [[0.004, 8.145, -12.213], [-0.002, 12.216, 8.14], [16.31, 0.001, -0.005]], "atoms, Å": [["Al", 0.01, 10.2, -10.15], ["Al", 2.07, 8.15, -10.2], ["Al", 2.07, 2.01, 0.0], ["Al", 0.01, 6.11, -2.03], ["Al", 2.09, 4.07, -2.06], ["Al", 2.08, 6.08, -4.06], ["Al", 0.01, 6.09, 2.08], ["Al", 2.02, 4.07, 2.07], ["Al", 2.07, 6.14, 0.02], ["Al", 0.0, 10.21, -6.13], ["Al", 2.04, 8.14, -6.1], ["Al", 2.02, 10.21, -8.15], ["Al", 16.31, 10.21, -2.0], ["Al", 2.08, 8.16, -2.0], ["Al", 2.05, 10.22, -4.06], ["Al", 0.01, 10.2, 2.0], ["Al", 2.07, 8.15, 2.04], ["Al", 2.03, 10.2, 0.01], ["Al", 0.0, 10.18, 6.1], ["Al", 2.07, 16.28, -6.14], ["Al", 2.07, 10.15, 4.05], ["Al", 0.02, 12.22, -8.12], ["Al", 0.01, 14.23, -6.13], ["Al", 2.04, 12.22, -6.12], ["Al", 2.04, 6.1, 4.06], ["Al", 16.31, 14.23, -2.01], ["Al", 2.03, 12.21, -2.01], ["Al", 2.05, 14.22, -4.07], ["Al", 16.29, 12.21, -0.02], ["Al", 0.02, 14.23, 2.01], ["Al", 2.02, 12.22, 1.99], ["Al", 2.01, 14.22, 0.01], ["Al", 0.02, 2.03, -2.05], ["Al", 2.08, 12.22, 6.12], ["Al", 2.08, 14.29, 4.07], ["Al", 0.01, 18.34, -2.05], ["Al", 2.04, 16.29, -2.05], ["Al", 2.07, 18.34, -4.08], ["Al", 0.02, 6.1, -6.09], ["Al", 2.08, 4.07, -6.07], ["Al", 2.06, 6.11, -8.14], ["Al", 4.09, 12.21, 8.11], ["Al", 4.08, 10.14, -10.22], ["Al", 6.1, 8.15, -10.22], ["Al", 6.11, 2.04, -0.02], ["Al", 4.13, 4.09, -4.03], ["Al", 4.08, 6.13, -2.01], ["Al", 6.13, 4.08, -2.04], ["Al", 6.13, 6.1, -4.06], ["Al", 4.08, 6.16, 2.05], ["Al", 6.14, 4.08, 1.98], ["Al", 6.11, 6.13, 0.01], ["Al", 4.08, 10.21, -6.08], ["Al", 6.14, 8.14, -6.06], ["Al", 6.12, 10.17, -8.15], ["Al", 4.07, 10.18, -2.02], ["Al", 6.09, 8.15, -2.02], ["Al", 6.12, 10.16, -4.06], ["Al", 4.08, 8.16, 0.03], ["Al", 4.07, 10.14, 2.03], ["Al", 6.08, 8.14, 2.03], ["Al", 6.09, 10.15, 0.0], ["Al", 4.07, 8.13, 4.06], ["Al", 4.08, 10.16, 6.09], ["Al", 6.07, 16.28, -6.13], ["Al", 6.07, 10.14, 4.06], ["Al", 4.08, 14.25, -6.13], ["Al", 6.09, 12.22, -6.08], ["Al", 6.09, 6.13, 4.05], ["Al", 4.07, 12.21, -4.06], ["Al", 4.07, 14.22, -2.05], ["Al", 6.09, 12.21, -2.07], ["Al", 6.09, 14.23, -4.08], ["Al", 4.09, 14.3, 2.07], ["Al", 6.11, 12.22, 2.05], ["Al", 6.12, 14.27, 0.01], ["Al", 4.09, 2.04, -2.02], ["Al", 6.09, 12.22, 6.12], ["Al", 6.14, 14.31, 4.08], ["Al", 4.08, 18.36, -2.07], ["Al", 6.11, 16.29, -2.05], ["Al", 6.09, 18.34, -4.08], ["Al", 4.09, 6.08, -6.07], ["Al", 6.14, 4.08, -6.06], ["Al", 6.13, 6.11, -8.14], ["Al", 8.15, 10.21, -10.24], ["Al", 10.18, 8.16, -10.19], ["Al", 10.16, 2.07, -0.04], ["Al", 8.14, 4.1, -4.05], ["Al", 8.14, 6.1, -2.05], ["Al", 10.15, 4.07, -2.07], ["Al", 10.14, 6.1, -4.07], ["Al", 8.13, 4.07, -0.05], ["Al", 8.14, 6.09, 1.99], ["Al", 10.15, 4.07, 1.99], ["Al", 10.14, 6.08, -0.02], ["Al", 8.15, 10.14, -6.07], ["Al", 10.15, 8.14, -6.08], ["Al", 10.17, 10.17, -8.15], ["Al", 8.12, 8.11, -4.05], ["Al", 8.15, 10.15, -2.07], ["Al", 10.16, 8.14, -2.06], ["Al", 10.16, 10.14, -4.07], ["Al", 8.15, 10.18, 2.03], ["Al", 10.21, 8.14, 2.02], ["Al", 10.24, 10.22, 0.0], ["Al", 8.15, 10.18, 6.09], ["Al", 10.21, 16.29, -6.12], ["Al", 10.24, 10.21, 4.06], ["Al", 8.14, 14.25, -6.12], ["Al", 10.18, 12.2, -6.1], ["Al", 10.18, 6.1, 4.05], ["Al", 8.16, 14.23, -2.04], ["Al", 10.24, 12.21, -1.99], ["Al", 10.21, 14.25, -4.06], ["Al", 8.15, 14.3, 2.09], ["Al", 10.24, 12.23, 2.02], ["Al", 10.24, 14.21, 0.01], ["Al", 8.15, 2.08, -2.06], ["Al", 10.23, 12.23, 6.05], ["Al", 10.17, 14.27, 4.06], ["Al", 8.15, 18.33, -2.05], ["Al", 10.21, 16.28, -2.03], ["Al", 10.21, 18.33, -4.09], ["Al", 8.15, 6.09, -6.06], ["Al", 10.16, 4.08, -6.06], ["Al", 10.18, 6.11, -8.14], ["Al", 12.22, 10.2, -10.19], ["Al", 14.28, 8.15, -10.18], ["Al", 14.27, 2.04, -0.01], ["Al", 12.23, 6.1, -2.06], ["Al", 14.27, 4.07, -2.04], ["Al", 14.28, 6.12, -4.07], ["Al", 12.22, 6.08, 2.03], ["Al", 14.3, 4.07, 2.07], ["Al", 14.28, 6.1, 0.0], ["Al", 12.22, 10.17, -6.11], ["Al", 14.28, 8.15, -6.12], ["Al", 14.3, 10.21, -8.15], ["Al", 12.23, 10.21, -2.0], ["Al", 14.27, 8.15, -2.03], ["Al", 14.28, 10.2, -4.07], ["Al", 12.24, 10.22, 2.02], ["Al", 14.27, 8.14, 2.03], ["Al", 14.26, 10.21, 0.0], ["Al", 12.24, 10.21, 6.06], ["Al", 14.27, 16.29, -6.12], ["Al", 14.24, 10.22, 4.06], ["Al", 12.24, 14.25, -6.11], ["Al", 14.3, 12.21, -6.13], ["Al", 14.3, 14.22, -8.15], ["Al", 12.25, 14.21, -1.98], ["Al", 14.26, 12.22, -1.99], ["Al", 14.28, 14.24, -4.07], ["Al", 12.27, 12.22, 0.03], ["Al", 12.23, 14.21, 2.02], ["Al", 14.27, 12.22, 2.01], ["Al", 14.28, 14.23, 0.0], ["Al", 12.23, 12.23, 4.02], ["Al", 12.23, 2.01, -2.09], ["Al", 14.24, 12.21, 6.06], ["Al", 14.26, 14.21, 4.05], ["Al", 12.23, 18.32, -2.05], ["Al", 14.27, 16.29, -2.02], ["Al", 14.26, 18.33, -4.09], ["Al", 12.22, 6.12, -6.1], ["Al", 14.27, 16.29, 2.01], ["Al", 14.27, 6.12, -8.15], ["Sc", 16.3, 12.22, 8.11], ["Sc", 16.29, 4.07, -4.06], ["Sc", 0.01, 4.07, -0.02], ["Sc", 0.02, 8.11, -8.13], ["Sc", 16.3, 8.16, -4.07], ["Sc", 16.29, 8.13, -0.01], ["Sc", 16.28, 8.18, 4.08], ["Sc", 16.29, 12.21, -4.06], ["Sc", 0.05, 12.2, 4.08], ["Sc", 16.29, 16.3, -4.08], ["Sc", 0.02, 16.32, -0.01], ["Sc", 4.05, 4.09, 0.03], ["Sc", 4.1, 8.14, -8.12], ["Sc", 4.04, 8.16, -4.1], ["Sc", 4.12, 12.18, -8.17], ["Sc", 4.13, 12.25, 0.02], ["Sc", 4.08, 12.23, 4.05], ["Sc", 4.07, 16.26, -4.04], ["Sc", 4.09, 16.3, -0.02], ["Sc", 8.17, 12.19, 8.11], ["Sc", 8.14, 8.15, -8.16], ["Sc", 8.18, 8.19, 0.01], ["Sc", 8.18, 8.16, 4.07], ["Sc", 8.14, 12.22, -8.14], ["Sc", 8.17, 12.24, -4.07], ["Sc", 8.11, 12.21, 0.02], ["Sc", 8.13, 12.17, 4.05], ["Sc", 8.18, 16.29, -4.07], ["Sc", 8.16, 16.27, -0.05], ["Sc", 12.24, 8.17, -12.19], ["Sc", 12.29, 4.09, -4.09], ["Sc", 12.24, 4.08, -0.03], ["Sc", 12.22, 8.14, -8.16], ["Sc", 12.27, 8.15, -4.06], ["Sc", 12.23, 8.09, -0.01], ["Sc", 12.23, 8.11, 4.05], ["Sc", 12.2, 12.21, -8.13], ["Sc", 12.23, 12.21, -4.11], ["Sc", 12.25, 16.27, -4.07], ["Sc", 12.22, 16.34, 0.01]]}, "run_times": ["relaxations with the learned potential PET-MAD, and not DFT, 4 runs (208 atoms): 29 to 47 s each on 4 vCPUs (AMD EPYC).", "PBEsol relaxation, in VASP, 4 runs (208 atoms): 578 to 2,000 s each on 32 vCPUs (AMD EPYC).", "r²SCAN single point with optical matrix elements, in VASP, 6 runs (208 atoms): 1,479 to 3,303 s each on 32 vCPUs (AMD EPYC, Intel Xeon).", "PBEsol single point with optical matrix elements, in VASP, 6 runs (208 atoms): 1,026 to 2,141 s each on 32 vCPUs (AMD EPYC, Intel Xeon).", "LDA single point with optical matrix elements, in VASP, 6 runs (208 atoms): 1,323 to 2,221 s each on 32 vCPUs (AMD EPYC, Intel Xeon)."]}